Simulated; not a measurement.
{"formula": "Y4Ru2Au", "space_group": "R-3m", "property": "Bader charges", "method": {"name": "r²SCAN, with Bader's analysis of the density", "program": "our DFT code", "known_error": "In our tests on over 100 crystals, our DFT code's and VASP's mean charges of an element differed by 0.01 e in the median, and by about 0.3 e at most, in perchlorates, where our DFT code's match a calculation with all the electrons."}, "notes": ["Sites are numbered by element in the order of the structure's list, and are given only where an element's atoms differ by 0.05 e or more.", "A Bader charge is not an oxidation state: in a salt it's usually smaller, and in an alloy it also counts how the atoms share the space.", "Our own script averages the atoms' charges, and gives any maximum of the density on a bond between two like atoms of a non-metal or metalloid to those atoms.", "Electrons between the atoms, as in an electride, count as an atom's unless the density has a maximum there.", "The values leave out spin–orbit coupling."], "values": {"mean_charges_e": {"Y": 1.48, "Ru": -2.19, "Au": -1.55}, "charges_of_unlike_sites_e": {"Y1": 1.42, "Y2": 1.54}, "mean_basin_volumes_Å3": {"Y": 16.9, "Ru": 33.3, "Au": 26.8}}, "structure": {"cell": {"a": 4.866, "c": 23.533}, "sites": [["Y", "6c", 0, 0, 0.1289], ["Y", "6c", 0, 0, 0.3799], ["Ru", "6c", 0, 0, 0.252], ["Au", "3a", 0, 0, 0]], "relaxed_in": "r²SCAN", "starting_structure": "a calculated one from the Alexandria database"}, "ground_state": {"method": "r²SCAN", "program": "our DFT code", "energy_above_hull_meV_per_atom": 69, "magnetic_order": "none"}, "run_times": {"this_property": ["Our DFT code, r²SCAN single point with Bader charges (7 atoms, 500 k-points): 15 s on 4 vCPUs (AMD EPYC)."]}}